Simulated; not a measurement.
{"formula": "SrCu2F8", "space_group": "I422", "property": "band gap", "method": {"name": "HSE06, without phonons or spin–orbit coupling, but for the values that name the coupling", "program": "dft", "known_error": "In our one test on a compound with trivalent Cu, Ag or Au, the mixed-valent AgO, HSE06's gap was a few tenths of an eV narrower than the measured one, though it often overstates other metals' gaps between d levels."}, "notes": ["If this gap lies between the filled and the empty d levels of Cu, HSE06 may overstate it, since in pyrite it sets such levels over 1 eV farther apart than GW does (Zhang and Jiang, 2021, Front. Chem. 9, 747972).", "Coordinates of k are in the reciprocal axes of the conventional cell."], "caution": "The crystal's structure or ground state is in some doubt; see the notes after the results.", "values": {"band_gap_eV": 3.97, "gap_type": "indirect", "valence_top_at": "zone-boundary point k = (0, 0, 1)", "conduction_bottom_at": "zone-boundary point k = (0.5, 0.5, 0)", "least_direct_gap_eV": 4.1, "least_direct_gap_at": "zone-boundary point k = (0.5, 0.5, 0)", "band_gap_with_spin_orbit_eV": 3.95}, "structure": {"cell": {"a": 5.426, "c": 10.891}, "sites": [["Sr", "2a", 0, 0, 0], ["Cu", "4d", 0, 0.5, 0.25], ["F", "16k", 0.1596, 0.3334, 0.8626]], "relaxed_in": "r²SCAN", "starting_structure": "a calculated one, made by putting other elements into a structure from the Materials Project or the Crystallography Open Database and relaxing it with the learned potential PET-OMat"}, "ground_state": {"method": "r²SCAN", "program": "dft", "energy_above_hull_meV_per_atom": 61, "band_gap_eV": 1.87, "magnetic_order": "none"}, "notes_on_the_results": {"notes": ["The gap with spin–orbit coupling is HSE06's, less the 0.02 eV that the coupling takes from the gap in r²SCAN on this structure.", "In hindsight, the test on AgO probably shows no error of HSE06's.", "The remaining notes are on the crystal's structure and ground state.", "Another structure of this formula, one from Alexandria in space group C2, lies 7 meV per atom below the crystal."]}, "run_times": {"this_property": ["HSE06 single point with band energies (11 atoms, 75 k-points, bands at 6 k-points): 26 s on 16 vCPUs (AMD EPYC).", "r²SCAN+SOC single point with band energies (11 atoms, 75 k-points, with a search for the band edges over many further k-points): 21 s on 16 vCPUs (AMD EPYC).", "Together these used 13 vCPU-minutes.", "Of these, the runs added for a study of the band edges with spin–orbit coupling (methods run: r²SCAN+SOC) used 5.6 vCPU-minutes.", "A calculation may also rest on runs that weren't added for it."]}}